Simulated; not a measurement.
{"formula": "CaY2Zn", "space_group": "P4/mmm", "property": "orbital make-up of the electronic states", "method": {"name": "r²SCAN, with Löwdin's projections of the states", "program": "our DFT code", "known_error": "In our tests on 61 crystals, our DFT code and VASP agreed within 0.05 eV on a centre and 1 point on a share nine times in ten, but another choice of orbitals often changes a share by 10 to 60% of itself, and typically moves a centre by 0.1 eV, or by 0.3 for an early metal's d and 0.7 for a metal's p."}, "notes": ["Our DFT code projects the states on free atoms' orbitals, made orthogonal by Löwdin's method, and our own script averages over energy, so counts and shares are approximate.", "A shell's centre is the mean energy of the middle 80% of its filled states, over all its element's atoms, and its marks are the means around their 10% and 90% points. Its count includes its share of the bonds, so a formally empty shell has one too.", "In our tests against measurement (in arXiv:1505.05245 and arXiv:2007.11150), r²SCAN put the d states of Zn and Cd 1.6 to 3.2 eV too high.", "Energies are from the Fermi level, and states are counted down to −17 eV. A shell may have gaps between its marks, so its centre is a mean and needn't be a level. Weight in a distant band can pull a mark far out, and the centre too.", "Densities of states are of both spins, and are converged to about 5%, except beside narrow peaks and in dips. Those at the Fermi level are averaged over about 0.1 eV, so beside a steep edge they take in its tail.", "The rest of the states lies in shells that aren't named, such as most elements' outer s, or in no orbital, as between the atoms. Most metals' empty p shells aren't projected on, so their neighbours' counts and shares take in part of that weight.", "The empty d shell of Ca is projected on for the shares, and not for the counts.", "The d shells of Ca and Y are wide enough to take in part of the neighbours' states, so their weight in the filled states and at the Fermi level can be too high."], "caution": "The crystal's structure or ground state is in some doubt; see the notes after the results.", "values": {"filled_shells": {"Y 4d": {"electrons_per_atom": 2.4, "centre_eV": -1.22, "lower_mark_eV": -3.7, "upper_mark_eV": -0.2}, "Zn 3d": {"electrons_per_atom": 9.9, "centre_eV": -7.2, "lower_mark_eV": -7.3, "upper_mark_eV": -7.1}}, "states_at_the_fermi_level_per_eV_per_atom": 0.53, "mean_states_per_eV_per_atom_in_ranges_from_the_fermi_level": {"−1.5 to 0 eV": 0.82, "−0.3 to 0 eV": 0.94, "0 to 0.3 eV": 0.7, "0 to 1.5 eV": 1.18}, "shares_at_the_fermi_level_percent": {"Y 4d": 74, "Ca 3d": 10, "Zn 3d": 1, "the rest": 15}, "states_at_the_fermi_level_per_eV_per_atom_of_its_element": {"Ca 3d": 0.21, "Y 4d": 0.78, "Zn 3d": 0.022}}, "structure": {"cell": {"a": 3.619, "c": 9.247}, "sites": [["Ca", "1a", 0, 0, 0], ["Y", "2h", 0.5, 0.5, 0.3188], ["Zn", "1b", 0, 0, 0.5]], "relaxed_in": "r²SCAN", "starting_structure": "a calculated one from the Alexandria database"}, "ground_state": {"method": "r²SCAN", "program": "our DFT code", "energy_above_hull_meV_per_atom": 72, "magnetic_order": "antiferromagnetic"}, "notes_on_the_results": {"notes": ["Within 1.5 eV of the Fermi level the density of states, per eV and atom and averaged over about 0.1 eV, is highest (1.81) at +0.70 eV. It stays above half of that from +0.23 to +1.38 eV. Within 1.5 eV of the Fermi level it is lowest (0.48) at +0.05 eV.", "The remaining notes are on the crystal's structure and ground state.", "Only some starts reach its moments, and DFT often gives such a metal moments that the real one lacks, so this one's may not be real."]}, "run_times": {"this_property": ["Our DFT code, r²SCAN single point with density of states, 4 runs (8 atoms, 7×7×7 k-mesh, 13×13×13 k-mesh for the density of states, spin-polarised): 25 to 34 s each on 16 vCPUs (AMD EPYC), summing to 1.9 min.", "Of these, the runs added for the analysis of the shells (methods run: r²SCAN) used 16 vCPU-minutes.", "Of these, the runs added for the analysis of the Fermi level (methods run: r²SCAN) used 15 vCPU-minutes.", "A calculation may also rest on runs that weren't added for it."]}}